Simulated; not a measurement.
{"formula": "Y4RhIn3", "space_group": "P4/mmm", "property": "electric field gradients and quadrupole couplings", "method": {"name": "r²SCAN", "program": "dft", "known_error": "In our tests on 74 crystals, none a known magnet or with a U, 83 quadrupole couplings lay typically 10% from the measured ones, but small ones can be far off, and in four salts with nearly degenerate d orbitals Fe's Mössbauer splittings were mostly 1.6 to 3 times too large."}, "notes": ["The gradients are for atoms at rest. Vzz is the tensor's principal value of largest size. A coupling is the size of eQVzz/h, for the isotope's tabulated quadrupole moment Q (Stone, IAEA, INDC(NDS)-0833, 2021). A site's number counts its element's sites in the structure's order.", "Spin–orbit coupling is left out, which can move the gradients at and beside In. In our tests it moved some heavy elements' by next to nothing, and Bi's in Bi₂Se₃ by over half.", "The gradients are those of the magnetic state, whose order, uneven filling of the orbitals or slight distortion can give a site a gradient or an asymmetry that the structure's symmetry forbids. Where it makes a site's atoms differ, the largest is given. An NQR line leaves out the hyperfine field of that order, which would split it."], "caution": "Some of these results are doubtful; see the notes after them.", "structure": {"cell": {"a": 3.462, "c": 16.586}, "sites": [["Y", "2g", 0, 0, 0.101], ["Y", "2g", 0, 0, 0.3678], ["Rh", "1c", 0.5, 0.5, 0], ["In", "1d", 0.5, 0.5, 0.5], ["In", "2h", 0.5, 0.5, 0.237]], "relaxed_in": "r²SCAN", "starting_structure": "a calculated one from the Alexandria database"}, "values": {"sites": {"Y1": {"Vzz_1e21_V_per_m2": 0.48, "asymmetry": 0.0}, "Y2": {"Vzz_1e21_V_per_m2": 0.64, "asymmetry": 0.0}, "Rh": {"Vzz_1e21_V_per_m2": 2.16, "asymmetry": 0.0}, "In1": {"Vzz_1e21_V_per_m2": -11.6, "asymmetry": 0.0, "Vzz_axis": "along c", "isotope": "115In", "quadrupole_coupling_size_MHz": 217, "highest_NQR_line_MHz": 36.1}, "In2": {"Vzz_1e21_V_per_m2": -10.4, "asymmetry": 0.0, "Vzz_axis": "along c", "isotope": "115In", "quadrupole_coupling_size_MHz": 195, "highest_NQR_line_MHz": 32.5}}}, "ground_state": {"method": "r²SCAN", "program": "dft", "energy_above_hull_meV_per_atom": 50, "magnetic_order": "antiferromagnetic", "kind_of_order_is_decided_in_this_method": false}, "notes_on_the_results": {"notes": ["By Löwdin's projections, In1's p orbital along the axis of Vzz holds 0.92 electrons, and the two across it 0.73 each on average; In2's p orbital along the axis of Vzz holds 0.93 electrons, and the two across it 0.73 each on average. These counts move charge from anions to cations, so they compare only between sites with like neighbours, and to about 0.03 electron. In our tests an imbalance of under 0.2 electron followed the gradient poorly.", "At Y1, Y2 and Rh, a coarser mesh of k-points may change the gradient by up to a quarter, or by 0.04 × 10²¹ V/m² where it is small.", "The remaining notes are on the crystal's structure and ground state.", "The magnetic order is undecided, since the lowest states are too close to rank with confidence. DFT often gives a metal weak moments that the real one lacks, so this one's may not be real."]}, "run_times": {"this_property": ["r²SCAN single point with electric field gradients, 2 runs (8 atoms, spin-polarised): 69 s (972 k-points) and 93 s (2,028 k-points) on 16 vCPUs (AMD EPYC).", "r²SCAN single point (8 atoms, 484 k-points, spin-polarised): 2.1 min on 4 vCPUs (AMD EPYC).", "Together these used 52 vCPU-minutes."]}}